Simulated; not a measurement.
{"title": "GeH₄ leaving (*Ge)GeH₃, with a neighbour's H, on Ge(111), with one H on each top Ge atom (after 2 H₂)", "sort": "elimination of a saturated product", "process": "chemical etching, by neutral molecules or atoms in a vacuum, with no ions, light or solvent", "equation": "(*Ge)GeH₃ + *Ge–H → *Ge + *Ge + GeH₄(g)", "notation": "A star marks an atom that is bound to the rest of the solid, a dot a dangling bond, and (g) one molecule or atom in the gas.", "surface": "Ge(111), with one H on each top Ge atom. The surface had already been through (*Ge)₃GeH + H₂(g) → (*Ge)₂GeH₂ + *GeH. Then came (*Ge)₂GeH₂ + H₂(g) → (*Ge)GeH₃ + *GeH. Each earlier step gave the lowest such product that a search found, whatever its barrier.", "series": [{"series": "A surface atom takes a neighbour's end group (the atom's end groups: H₃; the atom's bonds to the solid: 1; the earlier steps: 2 × H₂; the group that moves: H)", "what_changes": "the surface and its site", "here": "Ge(111), with one H on each top Ge atom; site 1; (*Ge)GeH₃"}], "method": {"slab": "The slab was cut from the bulk crystal, with 3 bilayers and an H-capped back. The lowest bilayer and its H are held. For this record DFT relaxed all but the 27 held atoms of the slab's 76 (Ge₅₄H₂₂), in a periodic cell of 12.00 by 12.00 Å at 120° (1.25 nm²) that is 25 Å high. The cell's sides and the held atoms' places were set beforehand, with our DFT code, another plane-wave PAW code.", "dft": "Plane-wave PAW DFT in VASP 6.6.1, with a cutoff of 500 eV, a 2×2 mesh of k-points shifted from Γ by 0.5 and 0.5 of a step, Gaussian smearing of 0.01 eV and a dipole correction. Each gas is one molecule in a box, at the same cutoff. The PAW datasets are VASP's Ge_GW, Ge_d and H_GW, whose projectors are applied in real space on slabs. Of an element's two, the one with the d shell as valence is for its atoms in the bonds that the search named, those that leave, those bound to N, O or F before the step, and a gas's. Structures were converged on r²SCAN+rVV10's own forces, to 0.045 eV/Å unless a doubt says otherwise, by our optimiser, in which a learned potential only chooses the next point. Each energy is then a single point from a fresh start, with its total moment held at a whole number. Where a closed shell on a slab had orbitals that polarise easily, or a narrow gap, a start with opposed moments was tried too, and a triplet if that won, if the gap was narrow or, in r²SCAN+rVV10, if one atom had filled and empty levels close together. A molecule with a small gap was tried at other total moments. Other methods began from r²SCAN+rVV10's moments, and on a slab kept an open shell's total. The lowest state is given, and that search can miss a lower one. The values in HSE06-D3(BJ), rev-vdW-DF2 and RPBE are such single points on r²SCAN+rVV10's structures, and not those methods' own minima or saddles. RPBE has no dispersion term, so can put a state that dispersion binds, as it does a large adsorbed molecule, far too high. Short launches in RPBE start each run, seed its spins, and print the charges of r²SCAN+rVV10's orbitals, which they then hold still. Their energies and forces, of which VASP can warn, aren't used. HSE06's exact exchange is on VASP's coarser grid (PRECFOCK = Fast), which by an estimate puts about 1% of such cases off by 0.02 to 0.05 eV, or over 10% of a small value.", "search": "Paths were searched with the potential PET-MAD (PET-MAD-S 1.6, learned from r²SCAN without spin), with D3(BJ) added. From 4 choices of reacting atoms it relaxed 98 poses with the bonds half made, tried to climb from 4 of them to saddles, and drove the bonds from 10 other starts, and found 12 paths, repeats included. 5 of the lowest paths were then tried in DFT. The record gives the lowest, preferring those without side reactions. Each saddle has a negative curvature in DFT, and was followed down on both sides. A lower path, or another reaction altogether, may exist. Beside those counts, a second search from 25 new starts, with another learned potential, offered DFT two further paths. The lowest product was also sought by a second search, from new starts.", "zero_point_terms": "They are harmonic, from the vibrations of 17 atoms at and around the reacting bonds, with all the others held. DFT's are from central differences of 0.03 Å, which soften the turning of an X–H, so that a free H₂'s or HF's reads up to about 200i cm⁻¹. "}, "known_errors": ["Against seven measured activation energies of eliminations from silanes, halodisilanes and germanes in the gas, r²SCAN+rVV10 with zero-point terms was off by 0.18 eV on average (8%), and missed our mark on the changes between like reactions (0.28 eV off, or about 100% of their mean size). On those molecules ωB97M-V (7%) and CCSD(T) (5%) met our marks. Taking SiF₂, SiCl₂, GeCl₂ or GeBr₂ out of a whole dimer on a perfect (100) terrace needed about twice the energy that their measured desorption temperatures imply (2.1 eV or 93% more, for an assumed prefactor of 10¹⁴ per second), which missed our mark, so a real face probably loses them by another route. These checks, and any counts of repeated searches, are from calculations in our DFT code, another code. The quickest 26 of 28 steps that were searched afresh in both codes had the same sort of outcome, though in one a search found only a part of the path. Their r²SCAN+rVV10 barriers and other energies differed by a mean 0.018 eV (under 2%), and by at most 0.05 eV but for two reaction energies (0.13 and 0.28 eV), whose searches probably found different products. The other 2 weren't compared.", "In a random 44 steps with a whole barrier, a harder search from another seed moved that by a mean 0.04 eV (3%), and lowered no highest saddle by over 0.05 eV, but in two it found only a barrier 0.3 or 0.5 eV (5 or 48%) higher. Of eight with a partial or stray path, it lowered one by 1.05 eV (75% of those barriers' mean). Of 11 with no barrier, it gave a saddle in one. ", "Energies are electronic ones, extrapolated to no smearing, with no zero-point, thermal or entropy terms and no spin–orbit coupling. They hold for this slab and coverage, and the slab's size wasn't varied for this case.", "A surface that earlier steps prepared may not be in its lowest form. ", "The earlier steps leave the group in a pit, where its neighbours' new atoms can press on it, and its leaving relieves that strain. "], "reacting_bonds": {"mechanism_searched": "The reacting Ge atom takes H from a nearby atom, and leaves. The two atoms that lose a bond are free to join.", "site_and_mechanism": "from a nearby atom", "bonds_to_form": ["Ge46–H76"], "bonds_to_break": ["Ge37–H76", "Ge46–Ge39"], "pairs_that_the_search_drew_together": ["Ge37–Ge39"]}, "outcome": "One saddle was found on the path.", "values": [{"quantity": "barrier", "definition": "The energy of the saddle less that of the surface before the step.", "eV": {"r²SCAN+rVV10": 1.25, "HSE06-D3(BJ)": 1.36, "rev-vdW-DF2": 0.93, "RPBE": 0.88}, "agreement": "The slab's 3 methods with dispersion span 0.43 eV, or 34% of r²SCAN+rVV10's value.", "zero_point_term_to_add_eV": {"r²SCAN+rVV10": -0.08}}, {"quantity": "reverse barrier", "definition": "The energy of the saddle less that of the path's end.", "eV": {"r²SCAN+rVV10": 0.42, "HSE06-D3(BJ)": 0.41, "rev-vdW-DF2": 0.55, "RPBE": 0.83}, "agreement": "The slab's 3 methods with dispersion span 0.14 eV, or 33% of r²SCAN+rVV10's value.", "zero_point_term_to_add_eV": {"r²SCAN+rVV10": -0.02}}, {"quantity": "reaction energy", "definition": "The energy of the products apart less that of the surface before the step. It's negative where the step releases energy. The surface after was relaxed from this path's end, and may not be in its lowest form.", "eV": {"r²SCAN+rVV10": 1.03, "HSE06-D3(BJ)": 1.26, "rev-vdW-DF2": 0.58, "RPBE": -0.1}, "agreement": "The slab's 3 methods with dispersion agree on the sign, and span 0.68 eV, or 66% of r²SCAN+rVV10's value. RPBE, without dispersion, has the opposite sign to r²SCAN+rVV10.", "zero_point_term_to_add_eV": {"r²SCAN+rVV10": -0.07}}, {"quantity": "reaction energy before anything leaves", "definition": "The energy of the path's end less that of the surface before the step.", "eV": {"r²SCAN+rVV10": 0.83, "HSE06-D3(BJ)": 0.95, "rev-vdW-DF2": 0.37, "RPBE": 0.05}, "agreement": "The slab's 3 methods with dispersion agree on the sign, and span 0.58 eV, or 70% of r²SCAN+rVV10's value. RPBE, without dispersion, has the same sign as r²SCAN+rVV10.", "zero_point_term_to_add_eV": {"r²SCAN+rVV10": -0.05}}, {"quantity": "desorption energy of what leaves", "definition": "The energy of the products apart less that of the path's end. It includes the surface's relaxation afterwards, and no barrier to it was searched for.", "eV": {"r²SCAN+rVV10": 0.2, "HSE06-D3(BJ)": 0.31, "rev-vdW-DF2": 0.21, "RPBE": -0.15}, "agreement": "The slab's 3 methods with dispersion agree on the sign, and span 0.11 eV, or 55% of r²SCAN+rVV10's value. RPBE, without dispersion, has the opposite sign to r²SCAN+rVV10.", "zero_point_term_to_add_eV": {"r²SCAN+rVV10": -0.01}}], "rate_constants": {"about": "log₁₀ of rates in s⁻¹ over one saddle at one site, by harmonic transition-state theory. Each takes its method's energies, and r²SCAN+rVV10's quantum vibrations of the atoms that the zero-point terms cover, with those under 50 cm⁻¹ raised to that. The spread is that of the methods with dispersion. It isn't the whole error, since tunnelling, other paths, anharmonic motion and the other atoms' entropy are left out. None is given where a barrier is too low for the theory, or from a molecule that the method binds by under 3kT. They haven't been checked against measurements, and aren't rates of growth or etching.", "tables": [{"of": "From the surface before the step over the saddle.", "rates": [{"celsius": 25, "log10_per_second": {"r²SCAN+rVV10": -6.6, "HSE06-D3(BJ)": -8.4, "rev-vdW-DF2": -1.1, "RPBE": -0.3}, "spread_in_decades": 7.3}, {"celsius": 250, "log10_per_second": {"r²SCAN+rVV10": 2.2, "HSE06-D3(BJ)": 1.2, "rev-vdW-DF2": 5.3, "RPBE": 5.8}, "spread_in_decades": 4.1}, {"celsius": 600, "log10_per_second": {"r²SCAN+rVV10": 6.9, "HSE06-D3(BJ)": 6.3, "rev-vdW-DF2": 8.7, "RPBE": 9.0}, "spread_in_decades": 2.4}]}, {"of": "Backwards from the path's end over the saddle.", "rates": [{"celsius": 25, "log10_per_second": {"r²SCAN+rVV10": 4.0, "HSE06-D3(BJ)": 4.2, "rev-vdW-DF2": 1.8, "RPBE": null}, "spread_in_decades": 2.4}, {"celsius": 250, "log10_per_second": {"r²SCAN+rVV10": 6.7, "HSE06-D3(BJ)": 6.8, "rev-vdW-DF2": 5.4, "RPBE": null}, "spread_in_decades": 1.4}, {"celsius": 600, "log10_per_second": {"r²SCAN+rVV10": null, "HSE06-D3(BJ)": 8.2, "rev-vdW-DF2": null, "RPBE": null}}]}]}, "notes": ["A separate search over sites and conformers found no product of this equation alone that lies more than 0.05 eV below this path's."], "states": {"about": "All of these are r²SCAN+rVV10's, unless a key names another method. An atom's number is its place in the cell, and a bonded neighbour is any atom within about 1.3 times the sum of the covalent radii, which at a saddle can be a mere contact. Energies count from the surface before the step, with any arriving gas far away. An imaginary wavenumber is from DFT's curvature along a direction that the optimiser's model gave, so its size is roughly a lower limit. Stiff vibrations are the harmonic ones above 1300 cm⁻¹, of the atoms around the reacting bonds alone. A slab's gap and edges are those of the whole thin slab at its k-points, surface states and underside included, so they aren't the material's own. Those points omit Γ, so they can overstate even the slab's gap, and serve only to compare states. Where a molecule has no bound empty level, its LUMO is a state of its box. The dipole is the whole cell's, and is positive where its positive end is on top. Bader's charges are left out where their basins were doubtful, and on a slab with covalent bonds between like atoms, where their signs can mislead. Hirshfeld's are on another scale, and are usually several times smaller. ", "in_order": [{"state": "the surface before the step", "is": "a minimum", "energy_eV": 0.0, "lengths_Å": {"Ge46–H76": 2.72, "Ge37–H76": 1.52, "Ge46–Ge39": 2.47, "Ge37–Ge39": 4.13}, "stiff_vibrations_per_cm": [2033, 2041, 2067, 2071, 2088, 2111, 2123, 2132], "bonded_neighbours_Å": {"Ge37": "H76 1.52, Ge28 2.41, Ge47 2.41, Ge52 2.41", "Ge39": "Ge54 2.43, Ge48 2.43, Ge46 2.47, Ge30 2.54", "Ge46": "H73 1.53, H64 1.53, H75 1.54, Ge39 2.47", "H76": "Ge37 1.52"}, "hirshfeld_charges_e": {"Ge37": 0.04, "Ge39": 0.02, "Ge46": 0.18, "H76": -0.07}, "gap_eV": {"r²SCAN+rVV10": 1.54, "HSE06-D3(BJ)": 1.88}, "band_edges_from_the_vacuum_eV": {"r²SCAN+rVV10": {"highest_filled": -4.74, "lowest_empty": -3.2}, "HSE06-D3(BJ)": {"highest_filled": -4.91, "lowest_empty": -3.03}}, "dipole_e_Å": -0.03}, {"state": "the path's start", "is": "a minimum", "energy_eV": 0.01, "lengths_Å": {"Ge46–H76": 2.68, "Ge37–H76": 1.53, "Ge46–Ge39": 2.46, "Ge37–Ge39": 4.14}}, {"state": "the saddle", "is": "a saddle", "energy_eV": 1.25, "lengths_Å": {"Ge46–H76": 1.62, "Ge37–H76": 1.93, "Ge46–Ge39": 3.28, "Ge37–Ge39": 4.05}, "angles_deg": {"Ge37–H76–Ge46": 155, "Ge39–Ge46–H76": 61}, "stiff_vibrations_per_cm": [1418, 2021, 2025, 2051, 2070, 2095, 2136, 2164], "bonded_neighbours_Å": {"Ge37": "H76 1.93, Ge47 2.41, Ge52 2.43, Ge28 2.46", "Ge39": "Ge48 2.43, Ge54 2.46, Ge30 2.48", "Ge46": "H75 1.52, H64 1.52, H73 1.54, H76 1.62", "H76": "Ge46 1.62, Ge37 1.93"}, "hirshfeld_charges_e": {"Ge37": 0.08, "Ge39": -0.01, "Ge46": 0.25, "H76": -0.07}, "gap_eV": {"r²SCAN+rVV10": 0.47, "HSE06-D3(BJ)": 0.66}, "dipole_e_Å": 0.07}, {"state": "the path's end", "is": "a minimum", "energy_eV": 0.83, "lengths_Å": {"Ge46–H76": 1.52, "Ge37–H76": 3.05, "Ge46–Ge39": 4.85, "Ge37–Ge39": 3.53}, "stiff_vibrations_per_cm": [2032, 2043, 2054, 2061, 2144, 2164, 2166, 2167], "bonded_neighbours_Å": {"Ge37": "Ge52 2.44, Ge28 2.45, Ge47 2.51", "Ge39": "Ge54 2.44, Ge30 2.44, Ge48 2.49", "Ge46": "H76 1.52, H73 1.52, H75 1.52, H64 1.52", "H76": "Ge46 1.52"}, "hirshfeld_charges_e": {"Ge37": 0.02, "Ge39": 0.03, "Ge46": 0.24, "H76": -0.07}, "gap_eV": {"r²SCAN+rVV10": 0.39, "HSE06-D3(BJ)": 0.58}, "dipole_e_Å": -0.03}, {"state": "the surface after the step", "is": "a minimum", "lengths_Å": {"Ge37–Ge39": 3.54}, "stiff_vibrations_per_cm": [2035, 2044, 2053, 2062], "bonded_neighbours_Å": {"Ge37": "Ge52 2.44, Ge28 2.45, Ge47 2.50", "Ge39": "Ge54 2.43, Ge30 2.44, Ge48 2.49"}, "hirshfeld_charges_e": {"Ge37": 0.01, "Ge39": 0.03}, "gap_eV": {"r²SCAN+rVV10": 0.4, "HSE06-D3(BJ)": 0.58}, "band_edges_from_the_vacuum_eV": {"r²SCAN+rVV10": {"highest_filled": -4.78, "lowest_empty": -4.38}, "HSE06-D3(BJ)": {"highest_filled": -4.89, "lowest_empty": -4.31}}, "dipole_e_Å": -0.04}, {"state": "the leaving gas", "is": "a molecule of GeH₄", "lengths_Å": {"Ge46–H76": 1.52}, "stiff_vibrations_per_cm": [2155, 2171, 2172, 2172], "bonded_neighbours_Å": {"Ge46": "H73 1.52, H75 1.52, H76 1.52, H64 1.52", "H76": "Ge46 1.52"}, "hirshfeld_charges_e": {"Ge46": 0.25, "H76": -0.06}, "homo_lumo_gap_eV": {"r²SCAN+rVV10": 8.39, "HSE06-D3(BJ)": 8.63}}]}, "structures": {"about": "Positions in Å of the reacting groups and the atoms that hold them, with the vacuum along +z. The minima and saddles are r²SCAN+rVV10's. The slab is periodic in its plane, so two bonded atoms may be printed a cell apart.", "the path's start": "Ge28 1.96 8.10 11.55; Ge30 4.01 4.71 11.76; Ge37 1.90 8.06 13.96; Ge39 4.01 4.51 14.28; Ge46 4.06 5.82 16.36; Ge47 2.02 10.31 14.83; Ge48 6.04 3.30 14.85; Ge52 -0.01 6.86 14.83; Ge54 1.98 3.33 14.85; H64 5.38 6.55 16.63; H73 2.88 6.78 16.59; H75 3.94 4.67 17.37; H76 3.16 7.29 14.31", "the saddle": "Ge28 2.04 8.06 11.63; Ge30 4.01 4.63 11.74; Ge37 1.83 8.20 14.08; Ge39 4.00 4.78 14.21; Ge46 3.50 6.78 16.76; Ge47 1.97 10.47 14.87; Ge48 5.95 3.46 14.85; Ge52 -0.09 6.91 14.84; Ge54 2.03 3.45 14.84; H64 5.02 6.78 16.81; H73 2.94 7.95 17.58; H75 2.87 5.48 17.25; H76 2.95 7.22 15.30", "the path's end": "Ge28 2.01 8.07 11.67; Ge30 3.98 4.65 11.65; Ge37 2.16 7.87 14.11; Ge39 3.90 4.80 14.08; Ge46 4.45 7.74 17.89; Ge47 2.06 10.26 14.84; Ge48 5.93 3.58 14.85; Ge52 0.04 6.92 14.83; Ge54 1.98 3.50 14.85; H64 5.96 7.68 17.66; H73 4.15 8.63 19.09; H75 3.91 6.34 18.15; H76 3.78 8.32 16.66"}, "run_times": ["search for the lowest product with the learned potential PET-MAD and D3(BJ), 3 runs (74 to 76 atoms): 120 to 165 s each on 16 vCPUs (AMD EPYC, Intel Xeon).", "r²SCAN+rVV10 relaxation in VASP, with the learned potential PET-MAD choosing the steps (72 atoms): 3,072 s on 16 vCPUs (AMD EPYC).", "r²SCAN+rVV10 relaxation in VASP, with the learned potential PET-MAD choosing the steps, 10 runs (71 to 76 atoms): 368 to 1,211 s each on 32 vCPUs (AMD EPYC, Intel Xeon).", "r²SCAN+rVV10 single point in VASP, after a rough start in RPBE, 14 runs (71 to 76 atoms): 276 to 3,489 s each on 32 vCPUs (AMD EPYC, Intel Xeon).", "r²SCAN+rVV10 relaxation of a molecule in VASP, with the learned potential PET-MAD choosing the steps, 3 runs (2 to 5 atoms): 75 to 137 s each on 8 vCPUs (AMD EPYC).", "r²SCAN+rVV10 single point of a molecule in VASP, after a rough start in RPBE, 3 runs (2 to 5 atoms): 89 to 181 s each on 8 vCPUs (AMD EPYC).", "relaxations with the learned potential PET-MAD and D3(BJ) (76 atoms): 102 s on 8 vCPUs (AMD EPYC).", "search for the step's paths with the learned potential PET-MAD and D3(BJ) (76 atoms): 750 s on 16 vCPUs (AMD EPYC).", "starts for a second search with the learned potential PET-MAD and D3(BJ) (76 atoms): 181 s on 8 vCPUs (AMD EPYC).", "searches for saddles and their ends with a learned potential, and not DFT (76 atoms): 41 s on one shared H100.", "single points on a second search's paths with the learned potential PET-MAD and D3(BJ) (76 atoms): 59 s on 4 vCPUs (AMD EPYC).", "r²SCAN+rVV10 search for saddles and their ends in VASP, with the learned potential PET-MAD choosing the steps (76 atoms): 30,052 s on 32 vCPUs (AMD EPYC).", "first guesses at the step's saddles with the learned potential PET-MAD and D3(BJ) (76 atoms): 226 s on 16 vCPUs (Intel Xeon).", "relaxations with a learned potential, and not DFT (71 atoms): 5 s on one shared H100.", "checks of the proposed structures with the learned potential PET-MAD and D3(BJ) (76 atoms): 41 s on 8 vCPUs (AMD EPYC).", "rev-vdW-DF2 single point of a molecule in VASP, after a rough start in RPBE (5 atoms): 38 s on 8 vCPUs (AMD EPYC).", "RPBE single point of a molecule in VASP, after a rough start in RPBE (5 atoms): 21 s on 8 vCPUs (Intel Xeon).", "HSE06-D3(BJ) single point of a molecule in VASP, after a rough start in RPBE (5 atoms): 28 s on 8 vCPUs (AMD EPYC).", "rev-vdW-DF2 single point in VASP, after a rough start in RPBE, 4 runs (71 to 76 atoms): 290 to 1,287 s each on 16 vCPUs (AMD EPYC, Intel Xeon).", "RPBE single point in VASP, after a rough start in RPBE, 4 runs (71 to 76 atoms): 254 to 863 s each on 16 vCPUs (AMD EPYC, Intel Xeon).", "HSE06-D3(BJ) single point in VASP, after a rough start in RPBE, 4 runs (71 to 76 atoms): 879 to 3,600 s each on 32 vCPUs (AMD EPYC, Intel Xeon).", "r²SCAN+rVV10 force constants by finite differences in VASP, 4 runs (71 to 76 atoms): 6,339 to 13,653 s each on 32 vCPUs (AMD EPYC, Intel Xeon).", "r²SCAN+rVV10 force constants by finite differences in VASP (5 atoms): 842 s on 8 vCPUs (Intel Xeon)."]}